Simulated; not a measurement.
{"formula": "HfCo3B2", "space_group": "P6/mmm", "property": "surface energy and work function", "of": {"face": "(0 0 0 1)", "terminations": ["HfB2, with 3 Co at 1.51 Å beneath it as cut", "3 Co, with HfB2 at 1.51 Å beneath it as cut"]}, "method": {"name": "r²SCAN on a slab", "program": "dft", "known_error": "In our r²SCAN tests, work functions were 0.2 eV too low on average and up to 0.7 (37 faces of 16 crystals), and five elements' mean surface energies within 21% of measurement; compounds' are untested."}, "notes": ["The slab has no spin, so any moment that Co would take up at the face is left out.", "The surface stress is rough: in our test on one face of a metal, it went from 0.8 to 1.9 N/m with the mesh and the thickness.", "The cut breaks 30.2 Co–B (2.05 Å), 30.2 Hf–Co (2.83 Å) and 5.0 Hf–Hf (3.03 Å) bonds per nm², for the two new faces together.", "The slab's two sides differ, so its energy and stress are their means, and any pair of numbers is in the order of the terminations.", "The slab is bare and stoichiometric. A learned potential (PET-OMat) chose its cut and starting positions, from which r²SCAN relaxed it, with its middle held. A reconstruction may have been missed, and no other thickness was tried.", "The values leave out spin–orbit coupling.", "The remaining notes are on the crystal's structure and ground state.", "A real form can lie above another if it is made at high pressure or temperature. DFT can also misrank two forms, as r²SCAN puts rutile above anatase, and hcp Co above bcc.", "r²SCAN puts the magnetic metals Cr, Fe and Co too low in energy beside many of their compounds, so one that has been made can seem unstable, most of all where that element is among its competing phases."], "caution": "The crystal's structure or ground state is in some doubt; see the notes after the results.", "structure": {"cell": {"a": 4.791, "c": 3.025}, "sites": [["Hf", "1a", 0, 0, 0], ["Co", "3g", 0.5, 0, 0.5], ["B", "2c", "1/3", "2/3", 0]], "relaxed_in": "r²SCAN", "starting_structure": "a measured one from the Crystallography Open Database", "slab": {"atoms": 30, "thickness_A": 15.1, "surface_cell": {"a": 4.79, "b": 4.79, "gamma": 120.0}}}, "values": {"mean_surface_energy_J_per_m2": 3.74, "work_function_eV": [4.07, 4.91], "mean_tensile_surface_stress_averaged_over_directions_N_per_m": 2.6, "outer_atoms_move_out_from_slab_middle_A": [{"Hf": 0.01, "B": -0.04}, {"Co": -0.17}]}, "ground_state": {"method": "r²SCAN", "program": "dft", "energy_above_hull_meV_per_atom": 47, "magnetic_order": "none"}, "notes_on_the_results": {"notes": ["Another cut of this face gives 3.52 J/m².", "The remaining notes are on the crystal's structure and ground state.", "Another structure of this formula, one from the Materials Project in space group R-3m, lies 15 meV per atom below the crystal."]}, "run_times": {"this_property": ["The learned potential PET-OMat, first guess at the structure, which DFT may not use (6 atoms): 9 s on 4 vCPUs (AMD EPYC).", "The learned potential PET-OMat, screening and relaxations of candidate slabs, 4 runs (at most 112 atoms): from 73 s (1 face) to 5.9 min (11 faces) on 16 vCPUs (AMD EPYC), summing to 11 min.", "r²SCAN relaxation in a fixed cell, 5 runs (cell with vacuum): from 23 s (30 atoms, 64 k-points, 5 steps) to 2.3 min (60 atoms, 35 k-points, 6 steps) on 16 vCPUs (AMD EPYC), summing to 5.7 min.", "r²SCAN single point, 7 runs: from 20 s (12 atoms, 1,848 k-points) to 2.5 min (60 atoms, 70 k-points, cell with vacuum) on 16 vCPUs (AMD EPYC), summing to 9.1 min.", "r²SCAN single point, 3 runs (6 atoms): from 13 s (3,168 k-points) to 43 s (3,888 k-points) on 4 vCPUs (AMD EPYC), summing to 99 s.", "Together these used 6.9 vCPU-hours.", "These runs were for 5 cuts of its faces together."]}}